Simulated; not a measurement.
{"formula": "ZrSeCl", "space_group": "Pmmn", "property": "relaxed structure and formation energy", "method": {"name": "r²SCAN+rVV10", "program": "dft", "known_error": "On layered crystals in our tests, it missed measured formation enthalpies by 0.08 eV per atom and volumes by 1.9% on average. Its competing phases and elements may have used any of our builds. Put on one zero, their energies agreed within 0.13 meV per atom in nine of ten, but about one magnetic run in fifty ended in another state."}, "notes": ["The hull is built from a list of measured and predicted phases of these elements, in the same method. Most of those were relaxed by a learned potential and then loosely by DFT, which in a few left the potential's cell as it was.", "In our tests the cohesive energies of 22 transition metals missed by 0.4 eV per atom on average, and a compound carries its elements' errors in proportion.", "The states at the Fermi level are averaged over about 0.1 eV."], "values": {"formation_energy_eV_per_atom": -1.822, "energy_above_hull_meV_per_atom": 11, "cohesive_energy_eV_per_atom": 5.15, "band_gap_eV": 0.0, "states_at_fermi_level_per_eV_per_atom": 0.44, "unenhanced_sommerfeld_coefficient_mJ_per_K2_per_mol_of_atoms": 1.04, "density_g_per_cm3": 4.75, "volume_Å3_per_atom": 23.98, "magnetic_order": "none", "dimensions_of_bonding": 2, "is_polar": false, "nearest_neighbours_Å": {"Zr–Cl": 2.59, "Zr–Se": 2.66}, "neighbours": {"Zr": "2 Cl at 2.59 Å, 4 Se (2 at 2.66 and 2 at 2.71 Å) and 6 Zr (4 at 3.62 and 2 at 3.69 Å) [ZrCl₂Se₄ octahedron, angles 85 to 95°]", "Se": "4 Zr (2 at 2.66 and 2 at 2.71 Å)", "Cl": "2 Zr at 2.59 Å (91° apart)"}, "lowest_mixture_of_other_formulas": [{"formula": "ZrCl4", "space_group": "P2/c", "share_of_atoms": 0.417, "formation_energy_eV_per_atom": -2.161, "structure_is_from": "the Materials Project"}, {"formula": "Zr2Se3", "space_group": "Cc", "share_of_atoms": 0.417, "formation_energy_eV_per_atom": -1.602, "structure_is_by_analogy": true}, {"formula": "ZrSe", "space_group": "P-6m2", "share_of_atoms": 0.167, "formation_energy_eV_per_atom": -1.592, "structure_is_from": "the Materials Project"}], "energy_above_that_mixture_meV_per_atom": 11}, "structure": {"origin_choice": 2, "cell": {"a": 3.687, "b": 5.275, "c": 7.398}, "sites": [["Zr", "2a", 0.25, 0.25, 0.1122], ["Se", "2b", 0.25, 0.75, 0.1564], ["Cl", "2b", 0.25, 0.75, 0.6423]], "relaxed_in": "r²SCAN+rVV10", "before_relaxation": {"source": "a calculated one from the Alexandria database", "space_group": "P2_1/m", "cell": {"a": 3.697, "b": 5.312, "c": 8.449, "beta": 97.31}, "sites": [["Zr", "2e", 0.221, 0.25, 0.4004], ["Se", "2e", 0.7911, 0.25, 0.6417], ["Cl", "2e", 0.6574, 0.25, 0.1813]]}}, "notes_on_the_results": {"notes": ["DFT reaches this structure both by itself and after a learned potential has taken the relaxation's first steps. No distortion of lower symmetry was looked for, except any that an order of spins or orbitals brings, so the crystal may be unstable against one.", "The crystal's relaxation began in space group P2_1/m with 6 atoms in the primitive cell, and ended within 0.03 Å of the higher symmetry of space group Pmmn.", "Through its 4 Se and 2 Cl, Zr shares edges with 6 Zr, and corners with 2 Zr (Zr–Se–Zr 166°).", "The strongest bonds, judged by their lengths, form layers, and the shortest contact between those is Se–Cl at 3.60 Å.", "The formation energy is relative to ω-Zr (lower in r²SCAN+rVV10 than its usual form), trigonal Se and Cl₂ molecules.", "No other structure of this formula was found to lie lower.", "No lower state came from starting with parallel or opposed spins."]}, "run_times": {"relaxation_and_ground_state": ["The learned potential PET-MAD, first guess at the structure, which DFT may not use (6 atoms): 12 s on 4 vCPUs (Intel Xeon).", "r²SCAN+rVV10 single point, 16 runs: from 5 s (6 atoms, 240 k-points, light settings) to 33 s (12 atoms, 135 k-points, spin-polarised, light settings) on 4 vCPUs, summing to 5.2 min.", "r²SCAN+rVV10 single point, 2 runs (12 atoms, 120 k-points, spin-polarised, light settings): 8 to 10 s each on 16 vCPUs (AMD EPYC).", "r²SCAN+rVV10 relaxation, 2 runs (6 atoms): 4 s (600 k-points, 6 steps) and 4 s (256 k-points, 7 steps) on one H100 GPU.", "r²SCAN+rVV10 relaxation, 3 runs (6 atoms): from 16 s (105 k-points, 7 steps) to 32 s (96 k-points, 5 steps) on 4 vCPUs, summing to 69 s.", "r²SCAN+rVV10 single point with band energies (6 atoms, 324 k-points, bands at 431 k-points): 36 s on 4 vCPUs (Intel Xeon Platinum 8259CL).", "Together these used 33 vCPU-minutes and 9 s of an H100."]}}